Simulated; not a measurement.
{"formula": "BaPtP", "space_group": "P2_13", "property": "electron–phonon coupling and superconductivity", "method": {"name": "Harmonic phonons and their coupling to the electrons by linear response in r²SCAN, without spin–orbit coupling, and then the isotropic Eliashberg equations, with an assumed μ* of 0.13, the conventional value (arXiv:cond-mat/9604124), which we take at the phonons' root mean square energy", "program": "dft", "known_error": "In our tests on 39 superconductors it gave 0.3 to 5.5 times the measured transition temperature, and typically 1.3 times, on 20 its λ was typically 1.5 times the value inferred from experiment, and a few metals that hardly superconduct, or don't, got transitions of up to 12 K."}, "notes": ["The mesh of phonons stands for a supercell 11 Å wide. The electrons' smearing of 0.4 eV, with which the phonons were calculated, can hide a weak charge-density wave. For the sums over the Fermi surface, the phonons and their coupling were interpolated onto a much denser mesh.", "With an eighth of the points on the mesh for the Fermi surface, λ comes out within 1%. The full mesh's density of states is within 3% of the converged one. The phonons' own mesh wasn't refined. At q = (0.5, 0, 0) and q = (0.5, 0.5, 0.5) in the reciprocal axes of the cell that is given, where a distortion would double the primitive cell, the phonons are merely interpolated, so an instability there could be missed.", "Spin–orbit coupling is left out, which may matter with Pt.", "A transition temperature of zero means that none was found down to 0.1 K."], "caution": "Some of these results are doubtful; see the notes after them.", "structure": {"cell": {"a": 6.57}, "sites": [["Ba", "4a", 0.1117, 0.1117, 0.1117], ["Pt", "4a", 0.4002, 0.4002, 0.4002], ["P", "4a", 0.8344, 0.8344, 0.8344]], "relaxed_in": "r²SCAN", "starting_structure": "a calculated one from the Materials Project"}, "values": {"electron_phonon_coupling_lambda": 0.32, "lambda_by_the_element_that_moves": {"Ba": 0.09, "Pt": 0.09, "P": 0.14}, "three_lowest_branches_share_of_lambda_percent": 9, "most_strongly_coupled_share_of_the_zone_that_gives_half_of_lambda_percent": 43, "superconducting_temperature_K": 0.0, "superconducting_temperature_at_other_mu_star_K": {"0.10": 0.15, "0.16": 0}, "superconducting_temperature_anisotropic_K": 0.0, "sommerfeld_coefficient_with_phonon_enhancement_mJ_per_K2_per_mol_of_formula_units": 2.6, "states_of_both_spins_at_fermi_level_per_eV_per_atom": 0.28, "plasma_energy_eV": 1.7, "root_mean_square_fermi_speed_1e6_m_per_s": 0.3, "coupling_weighted_logarithmic_mean_phonon_energy_meV": 16, "coupling_weighted_root_mean_square_phonon_energy_meV": 22, "lambda_times_mean_square_phonon_energy_meV2": 150, "phonon_energy_below_which_half_of_lambda_lies_meV": 14, "highest_phonon_energy_meV": 42}, "measured": ["The measured Sommerfeld coefficient is 2.7 mJ/K² per mole of formula units, from 2.0 to 3.2 K, from the heat capacity, on a polycrystal (Okamoto et al., arXiv:1911.02231, 2019).", "A measured coefficient includes the enhancement of the electrons' mass by phonons and by spin fluctuations.", "Measured: Sommerfeld coefficient 0.9 mJ/(K² mol of atoms) (from 2.0 to 3.2 K, from the heat capacity, on a polycrystal)."], "ground_state": {"method": "r²SCAN", "program": "dft", "energy_above_hull_meV_per_atom": 0, "magnetic_order": "none"}, "notes_on_the_results": {"notes": ["The density of states is averaged over much less than 0.1 eV, and a mean over that range differs from it.", "The remaining notes are on the crystal's structure and ground state.", "Learned potentials relaxed some other structures of this formula and put them higher, and DFT didn't calculate them, so one may still be lower."]}, "run_times": {"this_property": ["r²SCAN single point, 2 runs (12 atoms): 7 s (32 k-points) and 27 s (432 k-points) on 4 vCPUs (AMD EPYC).", "r²SCAN relaxation (12 atoms, 128 k-points, 2 steps): 20 s on 4 vCPUs (AMD EPYC).", "r²SCAN DFPT electron–phonon coupling with its ground state, Boltzmann resistivity and Eliashberg equations (12 atoms, 108 k-points, 4-point q-mesh, 2,048-point fine k- and q-mesh): 47 min on 16 vCPUs (AMD EPYC).", "Together these used 12 vCPU-hours."]}}